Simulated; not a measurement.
{"step": "Al(N(CH3)2)2(acac)* → Al(N(CH3)2)(acac)* + N(CH3)2*", "abbreviations": {"acac": "acetylacetonate, C5H7O2"}, "face": "θ-CuAl₂(101)", "about": "Part of a network of reactions for the thermal atomic layer deposition of CuAl2 on itself. The slab was cut from the crystal at rev-vdW-DF2's lattice (a = 6.044, c = 4.870 Å), and is 6.3 Å thick, with its lowest 42% of atoms held and Al and Cu outermost. In rev-vdW-DF2 its surface energy is 20% above that of the lowest face that was tried, (001), at chemical potentials midway between those of the film's equilibria with its two neighbouring solids. In rev-vdW-DF2's tests of this slab with Cl, CO and an adatom, a finer k-mesh than the energies' moved an energy of adsorption by up to 0.03 eV (2.5%), a wider cell (where the site was the same) by 0.01 eV (1.1%), and more held layers by 0.11 eV (10.4%), where the percentages are of those energies' mean size. By rev-vdW-DF2's static energies this ending would take up more Al even at the film's Al-poor limit, so a lone fragment here binds to a face that would probably be partly covered. The film is taken to be this form of the crystal, though it may grow in another, or be amorphous.", "method": "Plane-wave PAW DFT in our DFT code. rev-vdW-DF2 made the structures and vibrations, from starts that learned potentials proposed, and r²SCAN+rVV10, optB88-vdW and RPBE are single points on those structures. optB88-vdW is close kin to rev-vdW-DF2, so their agreement shows little, and RPBE has no dispersion, so it binds large fragments too weakly. A star marks what is adsorbed. Each fragment is alone in its cell on a clean face, where a film that grows is crowded and rough. Energies are electronic, with no zero-point energy unless they say so. The slab is Al64Cu32, with its lowest 40 atoms held, in a cell of 1.88 nm² by 27.5 Å, with a dipole correction. Its k-mesh is 2×2 shifted for structures and 2×2 shifted for energies, which are extrapolated from a Gaussian smearing of 0.2 eV. Each energy had a search for lower electronic states. rev-vdW-DF2's also tested for a magnet, and the other methods have spin only where it found one. Wavenumbers are with the slab held still, so by the reduced mass the stretch of a bond to one of its atoms is too low, by up to about half where that atom is much the lighter. Reactants and products are each at their lowest found, and apart, from runs that aren't among those timed here. Free molecules and solids were relaxed in rev-vdW-DF2 too, in cells and meshes of their own, and each method has one cutoff for them and the slab. Atoms count as bonded within 1.22 times the sum of their covalent radii plus 0.1 Å, and hollows of different stacking aren't told apart.", "search": "The learned potential PET-MAD began 18 scans and 40 guesses with the bonds half made, and refined the lowest, which it also tried at 24 other places. Another learned potential climbed from 32 copies of the lowest tops. DFT tried 3 of the lowest paths, and a lower one may exist. Moves between sites and conformers are taken to be faster than the step. One calculator jumped between all these structures, which is the likely cause of any warning on its trajectory's energy.", "known_errors": ["Against 15 barriers of small molecules on Ru, Rh, Ir and NiAl, derived from measurements (three are those of functionals that match molecular beams, one of them RPBE), the mean absolute error was 0.41 eV (46% of the mean size) in rev-vdW-DF2, 0.50 (55%) in r²SCAN+rVV10, 0.35 (39%) in optB88-vdW and 0.16 (18%) in RPBE. On average rev-vdW-DF2 put the 7 from the gas 0.56 eV (77%) too low, the 5 splittings on the surface 0.29 eV (31%) too low and the 3 recombinations 0.28 eV (22%) too high. In rev-vdW-DF2, 29 differences between them of over 0.2 eV (0.87 on average) were 58% off, and 86% had the right sign. So rev-vdW-DF2 missed our pass mark (0.2 eV and 25%, with differences under 50% off and 85% right in sign). RPBE met it. Trends between faces are barely tested. No measured case had a halogen, a precursor or a large ligand, or was on Mo or a silicide.", "In all 26 whole reactions that were checked against tabulated enthalpies (of metal halides, carbonyls and RuO₄), all four methods put the way from the gaseous precursor to the film too far uphill, by a mean 1.6 to 1.9 eV a molecule (47% to 57% of the mean size). Their spread doesn't show this error, and how it's shared among the steps is unknown.", "A random 162 steps were searched again on PET-MAD alone, about three times as hard and from another seed. In rev-vdW-DF2 its top was over 0.1 eV lower (about 14% of a typical barrier) in 24, and that much higher in 11. Only 10 of the lower ones were converged saddles that lead to the products, and those were at most 0.5 eV lower.", "As a test of the program alone, VASP made r²SCAN+rVV10 single points on the same structures for 1099 steps of smaller fragments without spin. Its barriers differed from our DFT code's by a mean 0.004 eV (0.6% of their mean size), and by at most 0.03."], "outcome": "The top is a saddle that was converged on DFT's forces, with a negative curvature along its mode. DFT relaxations from its two sides gave the structures before and after it. Those could stop at 0.05 eV/Å, so either may be a shelf and no true minimum.", "top_above_the_reactants_eV": {"rev-vdW-DF2": 0.16, "r²SCAN+rVV10": 0.15, "optB88-vdW": 0.15, "RPBE": 0.03, "range": "0.13 eV, 106% of their mean size (0.01 eV without RPBE)"}, "top_above_the_free_molecule_eV": {"rev-vdW-DF2": -1.99, "r²SCAN+rVV10": -2.42, "optB88-vdW": -2.12, "RPBE": -0.19, "range": "2.23 eV, 133% of their mean size (0.43 eV without RPBE)", "signs": "agree"}, "reaction_energy_eV": {"rev-vdW-DF2": -0.37, "r²SCAN+rVV10": -0.38, "optB88-vdW": -0.38, "RPBE": -0.09, "range": "0.29 eV, 95% of their mean size (0.01 eV without RPBE)", "signs": "agree"}, "rates": {"about": "By transition-state theory, at kT/h over the highest in free energy of the top and the two sides, with no tunnelling, diffusion or count of equivalent paths. Where two fragments meet, a constant is per site, and is to be multiplied by both coverages. The adsorbate's atoms vibrate harmonically on a rigid slab, with imaginary modes and those under 50 cm⁻¹ raised to that, which understates the entropy of what is loosely bound.", "°C": [200, 300, 400], "forward": {"rev-vdW-DF2_zero_point_change_to_the_top_eV": -0.02, "rev-vdW-DF2_prefactor_over_the_top_at_300_°C_per_s": "7.8e+12", "log10_rate_constant_per_s": {"rev-vdW-DF2": [11.3, 11.6, 11.8], "r²SCAN+rVV10": [11.5, 11.8, 12.0], "optB88-vdW": [11.5, 11.8, 11.9], "RPBE": [12.7, 12.8, 12.8], "range": [1.4, 1.2, 1.0], "range_without_RPBE": [0.2, 0.2, 0.2]}}, "backward": {"rev-vdW-DF2_zero_point_change_to_the_top_eV": 0.02, "rev-vdW-DF2_prefactor_over_the_top_at_300_°C_per_s": "5.4e+13", "log10_rate_constant_per_s": {"rev-vdW-DF2": [7.9, 8.9, 9.7], "r²SCAN+rVV10": [7.9, 8.9, 9.7], "optB88-vdW": [7.9, 8.9, 9.7], "RPBE": [12.2, 12.5, 12.7], "range": [4.3, 3.6, 3.0], "range_without_RPBE": [0.0, 0.0, 0.0]}}, "from_the_gas": {"about": "Of an ideal gas that is trapped at every collision, and then either leaves or takes this step, on 15 sites a nm².", "collisions_per_site_and_s_at_10_Pa": [5500.0, 5000.0, 4600.0], "log10_chance_per_collision": {"rev-vdW-DF2": [0.0, 0.0, 0.0], "r²SCAN+rVV10": [0.0, 0.0, 0.0], "optB88-vdW": [0.0, 0.0, 0.0], "RPBE": [-6.1, -6.3, -6.3], "range": [6.1, 6.3, 6.3], "range_without_RPBE": [0.0, 0.0, 0.0]}}}, "in_rev-vdW-DF2": {"apart": {"Al(N(CH3)2)2(acac)*": "Al to 1 Al and 1 Cu; N to 1 Al (×2)", "Al(N(CH3)2)(acac)*": "Al to 2 Al and 1 Cu; C to 1 Al; O to 1 Al; N to 1 Al", "N(CH3)2*": "N to 1 Al and 1 Cu"}, "along_the_path": {"before": {"eV_against_the_top_on_the_structures_mesh": -0.1, "parting_Al1–N20_Å": 2.12, "bonded": "Al to 1 Al and 1 Cu; N to 1 Al (×2)"}, "top": {"eV_against_the_top_on_the_structures_mesh": 0.0, "parting_Al1–N20_Å": 2.83, "bonded": "Al to 2 Al and 1 Cu; N to 1 Al (×2)"}, "after": {"eV_against_the_top_on_the_structures_mesh": -0.33, "parting_Al1–N20_Å": 4.0, "bonded": "Al to 1 Al and 1 Cu; N to 1 Al and 1 Cu; N to 1 Al"}}, "at_the_top": {"bonds_to_the_slab_Å": {"Al1–Cu(s)": [2.35], "Al1–Al(s)": [3.02, 3.17], "N20–Al(s)": [1.87], "N29–Al(s)": [1.99]}, "own_bonds_Å": {"C2–C6": 1.5, "Al1–O7": 1.83, "C6–O7": 1.29, "C6–C8": 1.4, "C8–C10": 1.41, "C10–C11": 1.5, "Al1–O15": 1.83, "C10–O15": 1.29, "C16–N20": 1.46, "N20–C21": 1.46, "Al1–N29": 2.02, "C25–N29": 1.48, "N29–C30": 1.48}, "bader_charge_e": -0.38, "bader_charges_e": {"Al1": 2.21, "C2": 0.02, "C6": 0.74, "O7": -1.3, "C8": -0.05, "C10": 0.74, "C11": 0.02, "O15": -1.3, "C16": 0.32, "N20": -1.37, "C21": 0.32, "C25": 0.29, "N29": -1.47, "C30": 0.28}, "work_function_eV": {"clean": 4.58, "with_it": 3.31}, "d_band_centre_of_the_bonded_atoms_when_clean_eV": -3.3, "largest_move_of_a_slab_atom_Å": 0.16, "wavenumbers_cm-1": "59i 30 41 51 59 79 84 94 103 112 118 155 168 178 196 204 216 217 230 232 256 272 274 280 290 298 328 367 368 408 466 469 496 516 538 609 643 678 783 867 912 929 938 1000 1007 1015 1015 1019 1039 1067 1072 1087 1114 1121 1138 1179 1204 1217 1277 1343 1347 1372 1384 1386 1406 1410 1411 1414 1416 1418 1420 1423 1435 1436 1440 1445 1453 1458 1496 1520 2846 2855 2889 2895 2898 2904 2948 2949 2950 2955 2964 2967 2981 2992 2999 3003 3056 3057 3120", "structure_Å": "Al1 0.00 0.00 1.89; C2 -2.00 -0.96 5.38; H3 -2.60 -1.78 4.96; H4 -1.68 -1.21 6.39; H5 -2.65 -0.07 5.41; C6 -0.85 -0.68 4.46; O7 -1.17 -0.41 3.24; C8 0.47 -0.72 4.93; H9 0.64 -0.96 5.98; C10 1.60 -0.49 4.12; C11 2.99 -0.58 4.68; H12 3.51 0.37 4.50; H13 3.00 -0.82 5.75; H14 3.55 -1.35 4.13; O15 1.54 -0.21 2.87; C16 1.47 -3.31 2.34; H17 2.32 -2.81 1.85; H18 1.60 -4.40 2.21; H19 1.52 -3.10 3.43; N20 0.20 -2.82 1.80; C21 -0.93 -3.43 2.50; H22 -0.85 -3.26 3.59; H23 -0.99 -4.53 2.35; H24 -1.88 -2.99 2.15; C25 -1.32 2.49 2.77; H26 -1.19 2.28 3.84; H27 -1.46 3.58 2.63; H28 -2.24 1.99 2.43; N29 -0.15 2.01 1.99; C30 1.06 2.69 2.49; H31 1.22 2.47 3.57; H32 1.95 2.35 1.94; H33 0.98 3.78 2.37; Cu(s) -0.38 -0.17 -0.43; Al(s) 0.05 -2.51 -0.04; Al(s) -0.42 2.35 0.05"}}, "notes": ["Whatever has over nine atoms other than H is in a wider cell than the rest. Each energy is taken against its own cell's clean slab.", "No barrier was sought between the gas and its adsorbed state."], "run_times": ["a search for a fragment's poses with the learned potential PET-MAD (129 atoms): 1,137 s on 16 vCPUs (Intel Xeon).", "a search for a step's saddles with the learned potential PET-MAD (129 atoms): 1,114 s on 16 vCPUs (AMD EPYC).", "rev-vdW-DF2 search for a saddle and its ends in our DFT code, with the learned potential PET-MAD choosing the steps (129 atoms): 1,129 s on 16 vCPUs (AMD EPYC).", "rev-vdW-DF2 relaxation of a slab in our DFT code (96 atoms): 142 s on 16 vCPUs (Intel Xeon).", "rev-vdW-DF2 single point on a slab in our DFT code, with a search for lower electronic states, 3 runs (96 to 129 atoms): 43 to 300 s each on 16 vCPUs (AMD EPYC, Intel Xeon).", "r²SCAN+rVV10 single point on a slab in our DFT code, with a search for lower electronic states, 2 runs (96 to 129 atoms): 126 to 154 s each on 16 vCPUs (AMD EPYC).", "optB88-vdW single point on a slab in our DFT code, with a search for lower electronic states, 2 runs (96 to 129 atoms): 51 to 63 s each on 16 vCPUs (AMD EPYC, Intel Xeon).", "RPBE single point on a slab in our DFT code, with a search for lower electronic states, 2 runs (96 to 129 atoms): 25 to 50 s each on 16 vCPUs (AMD EPYC).", "searches for saddles and their ends with a learned potential, and not DFT (129 atoms): 31 s on one shared H100.", "rev-vdW-DF2 force constants of an adsorbate by finite differences in our DFT code, 6 runs (129 atoms): 884 to 1,960 s each on 16 vCPUs (AMD EPYC, Intel Xeon)."]}